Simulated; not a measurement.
{"formula": "Sr2Ag7In12", "space_group": "P-6", "property": "relaxed structure and formation energy", "method": {"name": "r²SCAN", "program": "dft", "known_error": "On alloys and other crystals with few anions or none in our tests, it missed measured formation enthalpies by 0.05 eV per atom and volumes by 1.5% on average. Its competing phases and elements may have used any of our builds. Put on one zero, their energies agreed within 0.13 meV per atom in nine of ten, but about one magnetic run in fifty ended in another state."}, "notes": ["A learned potential took the relaxation's first steps, and DFT finished it. No distortion of lower symmetry was looked for, except any that an order of spins or orbitals brings, so the crystal may be unstable against one.", "The hull is built from a list of measured and predicted phases of these elements, in the same method. Most of those were relaxed by a learned potential and then loosely by DFT, which in a few left the potential's cell as it was.", "In our tests the cohesive energies of 22 transition metals missed by 0.4 eV per atom on average, and a compound carries its elements' errors in proportion.", "The states at the Fermi level are averaged over about 0.1 eV.", "A label such as Sr1 counts that element's sites, in the structure's order.", "The formation energy is relative to fcc Sr (ferromagnetic in r²SCAN, unlike the real metal; the moments lower that metal by about 8 meV per Sr atom), fcc Ag and tetragonal In.", "Our list of phases has no other structure of this formula, so none was compared."], "values": {"formation_energy_eV_per_atom": -0.199, "energy_above_hull_meV_per_atom": 38, "cohesive_energy_eV_per_atom": 2.7, "band_gap_eV": 0.0, "states_at_fermi_level_per_eV_per_atom": 0.37, "unenhanced_sommerfeld_coefficient_mJ_per_K2_per_mol_of_atoms": 0.87, "density_g_per_cm3": 7.66, "volume_Å3_per_atom": 23.83, "magnetic_order": "none", "dimensions_of_bonding": 3, "is_polar": false, "nearest_neighbours_Å": {"Ag–In": 2.79, "Sr–Ag": 3.42}, "neighbours": {"Sr1": "6 Ag at 3.42 Å and 12 In (6 at 3.75, 3 at 3.78 and 3 at 3.94 Å)", "Sr2": "6 Ag at 3.52 Å and 9 In (6 at 3.65 and 3 at 3.94 Å)", "Ag1": "9 In (3 at 2.81 and 6 at 3.14 Å) [tricapped trigonal prism]", "Ag2": "7 In at 2.79 to 3.03 Å and 2 Sr at 3.52 Å", "Ag3": "7 In at 2.79 to 2.99 Å and 2 Sr at 3.42 Å", "In1": "4 Ag (1 at 2.79, 1 at 2.85 and 2 at 2.91 Å), 5 In (3 at 3.18 and 2 at 3.57 Å) and 3 Sr (2 at 3.65 and 1 at 3.94 Å)", "In2": "4 Ag (1 at 2.81, 2 at 2.84 and 1 at 2.91 Å), 7 In at 3.16 to 3.48 Å and 1 Sr at 3.78 Å", "In3": "4 Ag (1 at 2.79, 1 at 2.88 and 2 at 2.93 Å), 5 In (2 at 3.16, 2 at 3.18 and 1 at 3.31 Å) and 3 Sr (2 at 3.75 and 1 at 3.94 Å)", "In4": "5 Ag (1 at 2.99, 2 at 3.03 and 2 at 3.14 Å) and 7 In at 3.30 to 3.57 Å"}, "lowest_mixture_of_other_formulas": [{"formula": "SrAg6In6", "space_group": "Immm", "share_of_atoms": 0.675, "formation_energy_eV_per_atom": -0.208, "structure_is_from": "Alexandria"}, {"formula": "Sr2AgIn12", "space_group": "P4/nbm", "share_of_atoms": 0.325, "formation_energy_eV_per_atom": -0.295, "structure_is_from": "Alexandria"}], "energy_above_that_mixture_meV_per_atom": 38}, "structure": {"cell": {"a": 11.405, "c": 4.442}, "sites": [["Sr", "1a", 0, 0, 0], ["Sr", "1d", "1/3", "2/3", 0.5], ["Ag", "1e", "2/3", "1/3", 0], ["Ag", "3j", 0.0699, 0.4626, 0], ["Ag", "3k", 0.2434, 0.2096, 0.5], ["In", "3j", 0.1143, 0.7262, 0], ["In", "3j", 0.3824, 0.1801, 0], ["In", "3k", 0.0444, 0.2841, 0.5], ["In", "3k", 0.5353, 0.4251, 0.5]], "relaxed_in": "r²SCAN", "before_relaxation": {"source": "a calculated one from the Alexandria database", "space_group": "P-6", "cell": {"a": 11.457, "c": 4.567}, "sites": [["Sr", "1a", 0, 0, 0], ["Sr", "1d", "1/3", "2/3", 0.5], ["Ag", "1e", "2/3", "1/3", 0], ["Ag", "3j", 0.0713, 0.4654, 0], ["Ag", "3k", 0.2407, 0.206, 0.5], ["In", "3j", 0.1127, 0.7279, 0], ["In", "3j", 0.3808, 0.1791, 0], ["In", "3k", 0.0466, 0.2889, 0.5], ["In", "3k", 0.5383, 0.4232, 0.5]]}}, "notes_on_the_results": {"notes": ["No lower state came from starting with parallel spins."]}, "run_times": {"relaxation_and_ground_state": ["The learned potential PET-MAD, first guess at the structure, which DFT may not use (21 atoms): 12 s on 4 vCPUs (AMD EPYC).", "r²SCAN single point (21 atoms, 20 k-points, spin-polarised): 66 s on 4 vCPUs (Intel Xeon).", "r²SCAN single point, 4 runs (21 atoms): from 14 s (128 k-points, spin-polarised, light settings) to 39 s (275 k-points) on 16 vCPUs, summing to 1.7 min.", "r²SCAN relaxation, 2 runs (21 atoms, 5 steps): 35 s (128 k-points) and 53 s (275 k-points) on 16 vCPUs (Intel Xeon).", "r²SCAN single point with band energies (21 atoms, 144 k-points, bands at 78 k-points): 77 s on 16 vCPUs (Intel Xeon).", "Together these used 76 vCPU-minutes."]}}